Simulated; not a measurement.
{"property": "cleavage", "host": "HfSi2", "host_structure": "C49", "plane": "(0 0 1)", "series": ["The cleavage of C49 HfSi2", "The cleavage of C49 crystals on (0 0 1)"], "definition": "The work of separation is the energy to part the crystal at a cut, per unit area, and so is the sum of the two new faces' energies. The rigid one moves the two sides apart with no atom relaxed, and the traction is its slope with the opening. The cut is the one with the lowest relaxed work that was found in the plane's own cell, and the lowest work also counts any wider cell that was searched. Griffith's toughness is the stress intensity at which a sharp mode-I crack on this plane releases the lowest work, by anisotropic elasticity in plane strain. It is given as a range over the directions of the crack's front. It leaves out lattice trapping and plastic flow, so a ductile metal's real toughness is far higher. The z axis is the plane's normal, so a slab's upper face is (0 0 1).", "method": "r²SCAN in VASP 6.6.1 (a patched build), on 30 atoms that are 18.2 Å thick, in a cell of 3.66 × 7.52 Å at 76°, with about 12.5 Å of vacuum once they're apart. The learned potential PET-MAD ranked 6 cuts of the plane's own cell, and searched the lowest for other forms, in 154 relaxations from shakes and bursts of heat. It searched 2 doubled cells likewise, for reconstructions and stepped cuts, in 775 more. r²SCAN then relaxed the starts that are listed, and every value and structure here is DFT's. No atom was added or removed, and a reconstruction of a longer period would be missed. Proposed forms in which a layer peels off were left out, since in a metastable crystal they begin another phase. So were clean faces on which the search's heat or hard shakes had put an atom on another element's site, or sunk one metal below another, which takes diffusion. The slab's middle, with 6 of its atoms, was held as in the crystal. The rest was relaxed on 20 k-points, and the energy is on 63 k-points, with Methfessel–Paxton smearing of 0.2 eV and, where its faces differ, a dipole correction. A relaxation had that only if the slab has a gap and its two vacuum levels differ by over 1 eV. The closed cell has the same points in the plane, and its cut was opened by lengthening its third vector, with fewer points along that as it opens, which can move the curve's tail by up to 3% of the work. All values are from plane waves to 600 eV and the PAW datasets Hf_sv_GW and Si. Stresses were corrected for the basis's Pulay stress. Moments, parallel on each face, were tried on any d elements among the atoms that lose bonds. A magnetic state is given if it's over 4 meV lower, so where moments are just setting in, a traction can be too high by a few per cent of the peak. PBEsol, RPBE and r²SCAN+rVV10 repeated the key energies, and the traction at r²SCAN's peak, as single points on its structures, strained to their own lattices, but for r²SCAN+rVV10, which is on r²SCAN's. The other functionals had the starting moments of r²SCAN's magnetic states, and tried no others. Bader's charges are from critic2. Neighbours are listed out to 3.15 Å, or to 1.22 times the nearest one's distance if that is more, and gaps are those on the k-mesh. There is no spin–orbit coupling, zero-point motion or temperature.", "known_errors": "The main method missed its check against published measurements, most of them taken from abstracts or at second hand: Griffith's toughness was off by 64% (1.3 MPa√m) at the median of 12 measured planes of metallic crystals, and too low in 9, as plastic flow adds to the real one, and the order was right in 60% of the pairs whose measurements differ by over 30%. The plane of lowest toughness was one that is seen to cleave most readily in 36 of 47 crystals. In a sample of planes, a finer k-mesh or a thicker slab moved the work by under 1%, but by 3% where a face reconstructs deeply. Single points in a second code, our DFT code, on the same structures gave most works within 2%, and all within about 4%. With dispersion a slab still attracts its images: twice the vacuum raised such functionals' works by up to 0.013 J/m², which is 3% of a layered crystal's. A harder search of the wider cells was then added wherever a wider form competes, except in metallic elements, but such a plane may have a still lower one. The traction is that of the cut of the lowest rigid work, and on the learned potential another cut's peak is over 10% lower in 4% of planes.", "rigid_work_of_separation_J_per_m2": {"r2SCAN": 3.46, "PBEsol": 3.66, "RPBE": 2.92, "r2SCAN+rVV10": 3.91}, "relaxed_work_of_separation_J_per_m2": {"r2SCAN": 3.03, "PBEsol": 3.35, "RPBE": 2.55, "r2SCAN+rVV10": 3.49}, "agreement_on_the_lowest_work": "The methods span 0.94 J/m², or 30% of their mean size.", "peak_traction_GPa": {"r2SCAN": 31.4, "PBEsol": 31.2, "RPBE": 27.0, "r2SCAN+rVV10": 32.2}, "agreement_on_the_traction": "The methods span 5.2 GPa, or 17% of their mean size.", "opening_at_the_peak_r2SCAN_ang": 0.52, "Griffith_toughness_r2SCAN_MPa_sqrt_m": [0.9, 0.93], "stiffness_along_the_normal_r2SCAN_GPa": 304, "cut": {"bonds_broken_in_the_cell": "1 Si–Si of 2.39 Å, 2 Si–Si of 2.58 Å, 4 Hf–Si of 2.69 Å, 2 Hf–Si of 2.79 Å", "outermost_atoms": "1 Hf + 2 Si on both faces", "gap_between_its_atomic_planes_ang": 1.82, "bonds_broken_per_nm2": 33.7, "rigid_work_per_broken_bond_r2SCAN_eV": 0.64}, "perfect_crystal_r2SCAN": {"space_group": "Cmcm (63)", "conventional_cell_to_which_the_indices_refer": {"a_ang": 3.656, "b_ang": 14.596, "c_ang": 3.642}, "atoms": [{"element": "Hf", "neighbours_ang": "4 Si at 2.693, 4 Si at 2.785, 2 Si at 2.952", "bader_charge_e": 1.41}, {"element": "Si", "neighbours_ang": "4 Si at 2.580, 4 Hf at 2.785", "bader_charge_e": -0.55}, {"element": "Si", "neighbours_ang": "2 Si at 2.390, 4 Hf at 2.693, 2 Hf at 2.952", "bader_charge_e": -0.86}]}, "rigid_opening_r2SCAN": {"columns": ["opening_ang", "energy_J_per_m2", "traction_GPa"], "rows": ["0 | 0.0 | -0.1", "0.15 | 0.126 | 15.9", "0.3 | 0.446 | 25.9", "0.45 | 0.879 | 30.8", "0.52 | 1.098 | 31.4", "0.6 | 1.347 | 30.7", "0.8 | 1.91 | 24.9", "1.05 | 2.415 | 16.0", "1.4 | 2.825 | 8.28", "1.9 | 3.106 | 3.8", "2.6 | 3.275 | 1.85", "3.6 | 3.395 | 0.71", "apart | 3.458 | –"]}, "starts_on_the_coarser_mesh_r2SCAN": [{"start": "the rigid cut", "work_J_per_m2": 3.03, "ended": "as the one given"}, {"start": "the rigid cut", "cut": {"bonds_broken_in_the_cell": "1 Si–Si of 2.39 Å, 2 Si–Si of 2.58 Å, 4 Hf–Si of 2.69 Å, 4 Hf–Si of 2.79 Å", "outermost_atoms": "1 Si on the upper face and 1 Hf + 1 Si on the lower", "shape": "it shares one atomic plane's atoms between the sides"}, "work_J_per_m2": 4.05}, {"start": "the rigid cut", "cut": {"bonds_broken_in_the_cell": "1 Si–Si of 2.39 Å, 2 Si–Si of 2.58 Å, 4 Hf–Si of 2.69 Å, 2 Hf–Si of 2.79 Å, 2 Hf–Si of 2.95 Å", "outermost_atoms": "1 Si on the upper face and 1 Hf + 1 Si on the lower", "shape": "it shares one atomic plane's atoms between the sides"}, "work_J_per_m2": 4.31}, {"start": "the potential's lowest", "cut": {"bonds_broken_in_the_cell": "1 Si–Si of 2.39 Å, 2 Si–Si of 2.58 Å, 4 Hf–Si of 2.69 Å, 4 Hf–Si of 2.79 Å", "outermost_atoms": "1 Si on the upper face and 1 Hf + 1 Si on the lower", "shape": "it shares one atomic plane's atoms between the sides"}, "work_J_per_m2": 3.58}, {"start": "the potential's lowest", "cut": {"bonds_broken_in_the_cell": "1 Si–Si of 2.39 Å, 2 Si–Si of 2.58 Å, 4 Hf–Si of 2.69 Å, 2 Hf–Si of 2.79 Å, 2 Hf–Si of 2.95 Å", "outermost_atoms": "1 Si on the upper face and 1 Hf + 1 Si on the lower", "shape": "it shares one atomic plane's atoms between the sides"}, "work_J_per_m2": 3.56}, {"start": "a shake of the best", "work_J_per_m2": 3.03}, {"start": "the potential's lowest", "cells": 2, "cut": "another, which is stepped", "work_J_per_m2": 3.16}, {"start": "the potential's lowest", "cells": 2, "work_J_per_m2": 3.37}, {"start": "the potential's lowest", "cells": 2, "cut": "another, which is stepped", "work_J_per_m2": 3.08}], "relaxed_slab_r2SCAN": {"work_function_eV": 4.38, "outermost_atoms_of_either_face": [{"element": "Si", "depth_ang": 0.0, "moved_outwards_ang": 0.14, "moved_sideways_ang": 0.26, "neighbours_ang": "1 Si at 2.354, 2 Hf at 2.746, 2 Hf at 2.800", "bader_charge_e": -0.7}, {"element": "Si", "depth_ang": 0.2, "moved_outwards_ang": -0.06, "moved_sideways_ang": 0.03, "neighbours_ang": "2 Si at 2.483, 1 Hf at 2.766, 2 Hf at 2.779", "bader_charge_e": -0.59}, {"element": "Hf", "depth_ang": 0.24, "moved_outwards_ang": -0.09, "moved_sideways_ang": 0.02, "neighbours_ang": "2 Si at 2.630, 1 Si at 2.694, 2 Si at 2.746, 2 Si at 2.779", "bader_charge_e": 1.43}, {"element": "Hf", "depth_ang": 1.88, "moved_outwards_ang": 0.08, "moved_sideways_ang": 0.06, "neighbours_ang": "2 Si at 2.714, 1 Si at 2.766, 2 Si at 2.800, 2 Si at 2.821, 1 Si at 2.842, 2 Si at 2.911", "bader_charge_e": 1.48}, {"element": "Si", "depth_ang": 1.88, "moved_outwards_ang": 0.09, "moved_sideways_ang": 0.01, "neighbours_ang": "2 Si at 2.483, 2 Si at 2.619, 1 Hf at 2.694, 2 Hf at 2.821, 1 Hf at 2.849", "bader_charge_e": -0.56}], "structure": {"cell_ang": [[3.656, 0.0, 0.0], [1.828, 7.298, 0.0], [0.0, 0.0, 28.9]], "atoms_ang": ["Hf -1.828 5.774 6.344", "Si -1.828 -3.617 6.305", "Si -1.828 0.511 6.108", "Hf -1.828 -5.811 7.990", "Si -1.828 3.637 7.985", "Si -1.828 -0.776 8.080", "Hf -1.828 5.747 9.898", "Si -1.828 -3.670 9.860", "Si -1.828 0.778 9.866", "Hf -1.828 -5.768 11.705", "Si -1.828 3.636 11.689", "Si -1.828 -0.764 11.707", "Hf -1.828 5.754 13.533", "Si -1.828 -3.646 13.533", "Si -1.828 0.774 13.533", "Hf -1.828 -5.754 15.354", "Si -1.828 3.646 15.354", "Si -1.828 -0.774 15.354", "Hf -1.828 5.768 17.182", "Si -1.828 -3.636 17.198", "Si -1.828 0.764 17.180", "Hf -1.828 -5.747 18.989", "Si -1.828 3.670 19.027", "Si -1.828 -0.778 19.021", "Hf -1.828 5.811 20.897", "Si -1.828 -3.637 20.902", "Si -1.828 0.776 20.808", "Hf -1.828 -5.774 22.544", "Si -1.828 3.617 22.582", "Si -1.828 -0.511 22.779"]}}, "run_times": ["r²SCAN relaxation of the crystal, in VASP (6 atoms): 1,056 s on 32 vCPUs (AMD EPYC).", "a search of cuts and their faces on the learned potential PET-MAD (30 atoms): 438 s on 16 vCPUs (Intel Xeon).", "r²SCAN relaxation of a slab, in VASP, 10 runs (30 to 60 atoms): 553 to 10,866 s each on 32 vCPUs (AMD EPYC, Intel Xeon).", "r²SCAN trial of moments, in VASP (30 atoms): 556 s on 32 vCPUs (AMD EPYC).", "r²SCAN relaxation of a slab, from a shake, in VASP (30 atoms): 686 s on 32 vCPUs (AMD EPYC).", "r²SCAN single point of a slab, in VASP, 5 runs (30 atoms): 356 to 1,546 s each on 32 vCPUs (AMD EPYC, Intel Xeon).", "r²SCAN single point of the closed cell, in VASP (30 atoms): 467 s on 32 vCPUs (AMD EPYC).", "r²SCAN single point of a partly opened cut, in VASP, 11 runs (30 atoms): 263 to 881 s each on 32 vCPUs (AMD EPYC, Intel Xeon).", "PBEsol relaxation of the crystal, in VASP (6 atoms): 187 s on 32 vCPUs (Intel Xeon).", "PBEsol single point of the closed cell, in VASP (30 atoms): 177 s on 32 vCPUs (Intel Xeon).", "PBEsol single point of a slab, in VASP, 2 runs (30 atoms): 294 to 326 s each on 32 vCPUs (AMD EPYC).", "PBEsol single point of a partly opened cut, in VASP (30 atoms): 346 s on 32 vCPUs (Intel Xeon).", "RPBE relaxation of the crystal, in VASP (6 atoms): 178 s on 32 vCPUs (AMD EPYC).", "RPBE single point of the closed cell, in VASP (30 atoms): 222 s on 32 vCPUs (AMD EPYC).", "RPBE single point of a slab, in VASP, 2 runs (30 atoms): 245 to 326 s each on 32 vCPUs (AMD EPYC, Intel Xeon).", "RPBE single point of a partly opened cut, in VASP (30 atoms): 230 s on 32 vCPUs (Intel Xeon).", "r²SCAN+rVV10 single point of the closed cell, in VASP (30 atoms): 464 s on 32 vCPUs (AMD EPYC).", "r²SCAN+rVV10 single point of a slab, in VASP, 2 runs (30 atoms): 584 to 976 s each on 32 vCPUs (Intel Xeon).", "r²SCAN+rVV10 single point of a partly opened cut, in VASP (30 atoms): 755 s on 32 vCPUs (Intel Xeon).", "a search of faces in a wider cell on the learned potential PET-MAD, 4 runs (60 atoms): 437 to 1,239 s each on 16 vCPUs (AMD EPYC, Intel Xeon).", "r²SCAN phonons and stiffness of the unstrained crystal, in VASP (36 atoms): 3,408 s on 32 vCPUs (Intel Xeon)."]}